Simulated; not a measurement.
{"formula": "Hf4ZrN4", "space_group": "I4/m", "property": "plasma frequency and Fermi velocity", "method": {"name": "r²SCAN", "program": "The DFT code and BoltzTraP2 26.3.1", "known_error": "In our tests on 28 metals, its plasma frequencies missed the measured ones by 13% in the median and were mostly too high, most of all in the magnets Fe and FeSn, at 1.7 and 2.6 times the measured."}, "notes": ["BoltzTraP2 interpolated the bands from 644 irreducible k-points. The sums over the Fermi surface are at 300 K, without spin–orbit coupling. The plasma frequency is Drude's, unscreened. All electrons are taken to have one mean free path λ, which isn't calculated. Correlations that make electrons heavier are left out."], "structure": {"cell": {"a": 7.207, "c": 4.5}, "sites": [["Hf", "8h", 0.1923, 0.3934, 0], ["Zr", "2a", 0, 0, 0], ["N", "8h", 0.1008, 0.6932, 0]], "relaxed_in": "r²SCAN", "starting_structure": "a calculated one from the Alexandria database"}, "values": {"plasma_frequency_eV": 4.47, "rms_fermi_velocity_1e5_m_per_s": 4.93, "resistivity_times_mean_free_path_1e-16_ohm_m2": 13.3, "lowest_plasma_frequency_eV": 4.08, "highest_plasma_frequency_eV": 4.66, "resistivity_times_mean_free_path_along_best_axis_1e-16_ohm_m2": 12.4, "resistivity_times_mean_free_path_along_worst_axis_1e-16_ohm_m2": 15.5}, "ground_state": {"method": "r²SCAN", "program": "dft", "energy_above_hull_meV_per_atom": 46, "magnetic_order": "none"}, "notes_on_the_results": {"notes": ["The plasma frequency is 4.66 eV in the ab plane and 4.08 along c, with a root mean square of 4.47.", "The resistivity times λ is 12.4 × 10⁻¹⁶ Ω m² in the ab plane and 15.5 along c, with a harmonic mean of 13.3."]}, "run_times": {"this_property": ["r²SCAN single point with band energies (9 atoms, 384 k-points, bands at 112 k-points): 18 s on 4 vCPUs (AMD EPYC).", "r²SCAN single point with band energies, 4 runs (9 atoms, 384 k-points): from 8 s (bands at 320 k-points) to 12 s (bands at 644 k-points) on 16 vCPUs (AMD EPYC), summing to 38 s.", "BoltzTraP2, band interpolation and Boltzmann transport, 3 runs (9 atoms, 4 bands): from 6 s (112 irreducible k-points) to 10 s (644 irreducible k-points) on 4 vCPUs (AMD EPYC), summing to 23 s.", "Together these used 13 vCPU-minutes."]}}